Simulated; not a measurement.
{"step": "CH3CH2CH2CH2* → CH3CH2CH2CH* + H*", "face": "Ni(111)", "about": "Part of a network of reactions for the thermal atomic layer deposition of Ni on itself. The slab was cut from the crystal at rev-vdW-DF2's lattice (a = 3.497 Å), and is 6.1 Å thick, with its lowest 50% of atoms held. It's a magnet in rev-vdW-DF2, with up to 0.7 μB on an atom, and the learned potentials that proposed its structures take no spin. In rev-vdW-DF2's tests of this slab with Cl, CO and an adatom, a finer k-mesh than the energies' moved an energy of adsorption by up to 0.01 eV (0.8%), a wider cell (where the site was the same) by 0.007 eV (0.4%), and more held layers by 0.01 eV (0.6%), where the percentages are of those energies' mean size. r²SCAN+rVV10 makes the clean slab a stronger magnet than rev-vdW-DF2 does (0.81 μB an atom against 0.65), and can stand apart on it: counted from CH₄ and H₂, it puts a C atom 0.48 eV higher, against at most 0.13 on the pure metals without spin.", "method": "Plane-wave PAW DFT in our DFT code. rev-vdW-DF2 made the structures and vibrations, from starts that learned potentials proposed, and r²SCAN+rVV10, optB88-vdW and RPBE are single points on those structures. optB88-vdW is close kin to rev-vdW-DF2, so their agreement shows little, and RPBE has no dispersion, so it binds large fragments too weakly. A star marks what is adsorbed. Each fragment is alone in its cell on a clean face, where a film that grows is crowded and rough. Energies are electronic, with no zero-point energy unless they say so. The slab is Ni64, with its lowest 32 atoms held, in a cell of 0.85 nm² by 25 Å, with a dipole correction. Its k-mesh is 2×2 shifted for structures and 3×3 shifted for energies, which are extrapolated from a Gaussian smearing of 0.2 eV. Each energy had a search for lower electronic states. rev-vdW-DF2's also tested for a magnet, and the other methods have spin only where it found one. Wavenumbers are with the slab held still, so by the reduced mass the stretch of a bond to one of its atoms is too low, by up to about half where that atom is much the lighter. Reactants and products are each at their lowest found, and apart, from runs that aren't among those timed here. Atoms count as bonded within 1.22 times the sum of their covalent radii plus 0.1 Å, and hollows of different stacking aren't told apart.", "search": "The learned potential PET-MAD began 18 scans and 40 guesses with the bonds half made, and refined the lowest, which it also tried at 24 other places. Another learned potential climbed from 32 copies of the lowest tops. DFT tried 4 of the lowest paths, and a lower one may exist. Moves between sites and conformers are taken to be faster than the step. One calculator jumped between all these structures, which is the likely cause of any warning on its trajectory's energy.", "known_errors": ["Against 15 barriers of small molecules on Ru, Rh, Ir and NiAl, derived from measurements (three are those of functionals that match molecular beams, one of them RPBE), the mean absolute error was 0.41 eV (46% of the mean size) in rev-vdW-DF2, 0.50 (55%) in r²SCAN+rVV10, 0.35 (39%) in optB88-vdW and 0.16 (18%) in RPBE. On average rev-vdW-DF2 put the 7 from the gas 0.56 eV (77%) too low, the 5 splittings on the surface 0.29 eV (31%) too low and the 3 recombinations 0.28 eV (22%) too high. In rev-vdW-DF2, 29 differences between them of over 0.2 eV (0.87 on average) were 58% off, and 86% had the right sign. So rev-vdW-DF2 missed our pass mark (0.2 eV and 25%, with differences under 50% off and 85% right in sign). RPBE met it. Trends between faces are barely tested. No measured case had a halogen, a precursor or a large ligand, or was on Mo or a silicide.", "A random 162 steps were searched again on PET-MAD alone, about three times as hard and from another seed. In rev-vdW-DF2 its top was over 0.1 eV lower (about 14% of a typical barrier) in 24, and that much higher in 11. Only 10 of the lower ones were converged saddles that lead to the products, and those were at most 0.5 eV lower.", "As a test of the program alone, VASP made r²SCAN+rVV10 single points on the same structures for 1099 steps of smaller fragments without spin. Its barriers differed from our DFT code's by a mean 0.004 eV (0.6% of their mean size), and by at most 0.03."], "outcome": "The top is a saddle that was converged on DFT's forces, with a negative curvature along its mode. DFT relaxations from its two sides gave the structures before and after it. Those could stop at 0.05 eV/Å, so either may be a shelf and no true minimum.", "top_above_the_reactants_eV": {"rev-vdW-DF2": 0.44, "r²SCAN+rVV10": 0.51, "optB88-vdW": 0.46, "RPBE": 0.43, "range": "0.08 eV, 17% of their mean size (0.07 eV without RPBE)"}, "reaction_energy_eV": {"rev-vdW-DF2": -0.24, "r²SCAN+rVV10": -0.14, "optB88-vdW": -0.22, "RPBE": -0.27, "range": "0.13 eV, 60% of their mean size (0.10 eV without RPBE)", "signs": "agree"}, "rates": {"about": "By transition-state theory, at kT/h over the highest in free energy of the top and the two sides, with no tunnelling, diffusion or count of equivalent paths. Where two fragments meet, a constant is per site, and is to be multiplied by both coverages. The adsorbate's atoms vibrate harmonically on a rigid slab, with imaginary modes and those under 50 cm⁻¹ raised to that, which understates the entropy of what is loosely bound.", "°C": [200, 300, 400], "forward": {"rev-vdW-DF2_zero_point_change_to_the_top_eV": -0.1, "rev-vdW-DF2_prefactor_over_the_top_at_300_°C_per_s": "8.8e+12", "log10_rate_constant_per_s": {"rev-vdW-DF2": [9.2, 9.9, 10.4], "r²SCAN+rVV10": [8.5, 9.3, 9.9], "optB88-vdW": [9.0, 9.8, 10.3], "RPBE": [9.4, 10.1, 10.6], "range": [0.9, 0.8, 0.7], "range_without_RPBE": [0.7, 0.6, 0.5]}}, "backward": {"rev-vdW-DF2_zero_point_change_to_the_top_eV": -0.02, "rev-vdW-DF2_prefactor_over_the_top_at_300_°C_per_s": "1.5e+13", "log10_rate_constant_per_s": {"rev-vdW-DF2": [6.1, 7.4, 8.3], "r²SCAN+rVV10": [6.3, 7.6, 8.5], "optB88-vdW": [6.0, 7.3, 8.3], "RPBE": [6.0, 7.3, 8.2], "range": [0.3, 0.3, 0.3], "range_without_RPBE": [0.3, 0.3, 0.2]}}}, "in_rev-vdW-DF2": {"apart": {"CH3CH2CH2CH2*": "C to 3 Ni; C to 1 Ni; H to 1 Ni", "CH3CH2CH2CH*": "C to 3 Ni; H to 1 Ni", "H*": "H to 3 Ni"}, "along_the_path": {"before": {"eV_against_the_top_on_the_structures_mesh": -0.38, "parting_C1–H2_Å": 1.15, "bonded": "C to 3 Ni; H to 1 Ni"}, "top": {"eV_against_the_top_on_the_structures_mesh": 0.0, "parting_C1–H2_Å": 1.6, "bonded": "C to 3 Ni; H to 1 Ni (×2)"}, "after": {"eV_against_the_top_on_the_structures_mesh": -0.65, "parting_C1–H2_Å": 2.67, "bonded": "C to 3 Ni; H to 3 Ni; H to 1 Ni"}}, "at_the_top": {"bonds_to_the_slab_Å": {"C1–Ni(s)": [1.94, 1.98, 2.09], "H2–Ni(s)": [1.52], "H3–Ni(s)": [1.73]}, "own_bonds_Å": {"C1–H3": 1.17, "C1–C4": 1.53, "C4–C7": 1.54, "C7–C10": 1.53}, "bader_charge_e": -0.33, "bader_charges_e": {"C1": -0.36, "C4": 0.06, "C7": 0.05, "C10": 0.02}, "work_function_eV": {"clean": 5.33, "with_it": 4.59}, "d_band_centre_of_the_bonded_atoms_when_clean_eV": -1.46, "moment_of_the_cell_μB": {"clean": 41.45, "with_it": 40.45}, "largest_move_of_a_slab_atom_Å": 0.08, "wavenumbers_cm-1": "874i 54 77 103 131 174 221 281 325 372 414 558 744 836 857 863 948 1040 1053 1061 1195 1233 1285 1321 1362 1407 1413 1421 1439 1445 1783 2288 2885 2896 2907 2949 2960 2973 3006", "structure_Å": "C1 0.00 0.00 1.45; H2 0.82 1.37 1.40; H3 -0.98 0.57 1.72; C4 0.46 -0.56 2.80; H5 1.49 -0.93 2.70; H6 0.48 0.27 3.53; C7 -0.44 -1.68 3.34; H8 -0.41 -2.53 2.64; H9 0.02 -2.04 4.28; C10 -1.89 -1.27 3.59; H11 -1.94 -0.39 4.25; H12 -2.45 -2.09 4.07; H13 -2.41 -1.02 2.65; Ni(s) -0.07 -1.42 0.07; Ni(s) -1.37 0.70 0.03; Ni(s) 1.17 0.71 0.08"}}, "run_times": ["a search for a fragment's poses with the learned potential PET-MAD (77 atoms): 791 s on 16 vCPUs (Intel Xeon).", "a search for a step's saddles with the learned potential PET-MAD (77 atoms): 753 s on 16 vCPUs (Intel Xeon).", "rev-vdW-DF2 search for a saddle and its ends in our DFT code, with the learned potential PET-MAD choosing the steps, 2 runs (77 atoms): 576 to 1,122 s each on 16 vCPUs (AMD EPYC).", "rev-vdW-DF2 relaxation of a slab in our DFT code (64 atoms): 78 s on 16 vCPUs (AMD EPYC).", "rev-vdW-DF2 single point on a slab in our DFT code, with a search for lower electronic states, 3 runs (64 to 77 atoms): 123 to 450 s each on 16 vCPUs (AMD EPYC, Intel Xeon).", "r²SCAN+rVV10 single point on a slab in our DFT code, with a search for lower electronic states, 2 runs (64 to 77 atoms): 551 to 859 s each on 16 vCPUs (AMD EPYC).", "optB88-vdW single point on a slab in our DFT code, with a search for lower electronic states, 2 runs (64 to 77 atoms): 244 to 463 s each on 16 vCPUs (AMD EPYC, Intel Xeon).", "RPBE single point on a slab in our DFT code, with a search for lower electronic states, 2 runs (64 to 77 atoms): 187 to 277 s each on 16 vCPUs (Intel Xeon).", "searches for saddles and their ends with a learned potential, and not DFT (77 atoms): 25 s on one shared H100.", "rev-vdW-DF2 force constants of an adsorbate by finite differences in our DFT code, 3 runs (77 atoms): 659 to 696 s each on 16 vCPUs (AMD EPYC)."]}